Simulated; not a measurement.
{"formula": "Co2Ni6Rh", "space_group": "C2/m", "property": "magnetocrystalline anisotropy and orbital moments", "method": {"name": "r²SCAN with spin–orbit coupling, in the projected form, by second variation, summed by tetrahedra, without the spins' canting", "program": "dft", "known_error": "On 20 ferromagnetic metals in our tests, given their measured structures and orders, it had the measured easy direction for 16 and the anisotropy constant within a factor of two for 10, but another order can reverse its sign. r²SCAN has no unique form for spins that can tilt. On 60 random magnets with small cells, in the DFT code but with smearing, older PAW data and coarser k-meshes, the spin–orbit part in its multicollinear form, which we trust less, differed from the projected form's by a median of 21%, and had the other sign for 6."}, "notes": ["The anisotropy field is 2K/M, the magnetic hardness is √(K/μ₀M²), and the bound on the energy product is for a coercivity as large as that field.", "The anisotropy is for 0 K, and includes the dipolar energy. We haven't tested the orbital moments against measurements.", "An element's sites are numbered as they come in the structure.", "The remaining notes are on the crystal's structure and ground state.", "r²SCAN puts the magnetic metals Cr, Fe and Co too low in energy beside many of their compounds, so one that has been made can seem unstable, most of all where that element is among its competing phases.", "r²SCAN can give a metal moments that are too large, or that the real one lacks, and can choose the wrong order."], "caution": "The crystal's structure or ground state is in some doubt; see the notes after the results.", "values": {"anisotropy_constant_MJ_per_m3": 1.07, "anisotropy_energy_meV_per_magnetic_atom": 0.083, "easy_axis": "[1 0 −0.69]", "hard_axis": "b", "direction_is_clear_of_the_k_point_error": true, "anisotropy_field_T": 2.5, "magnetic_hardness_parameter": 1.07, "bound_on_the_energy_product_kJ_per_m3": 235, "spin_magnetisation_T": 1.09, "orbital_moments_μB": {"spins along [1 0 −0.69]": {"Co": 0.093, "Ni1": 0.054, "Ni2": 0.056, "Ni3": 0.052, "Rh": 0.067}, "spins along [0.76 0 1]": {"Co": 0.08, "Ni1": 0.05, "Ni2": 0.047, "Ni3": 0.057, "Rh": 0.063}}}, "structure": {"cell": {"a": 7.996, "b": 3.489, "c": 7.55, "beta": 109.51}, "sites": [["Co", "4i", 0.3289, 0, 0.7691], ["Ni", "4i", 0.0004, 0, 0.6632], ["Ni", "4i", 0.3331, 0, 0.1151], ["Ni", "4i", 0.3328, 0, 0.4467], ["Rh", "2a", 0, 0, 0]], "relaxed_in": "r²SCAN", "starting_structure": "a calculated one from the Alexandria database"}, "ground_state": {"method": "r²SCAN", "program": "dft", "energy_above_hull_meV_per_atom": 18, "magnetic_order": "ferromagnetic"}, "notes_on_the_results": {"notes": ["Spin–orbit coupling is added to the collinear state by second variation. In r²SCAN the spin moments within atomic spheres are Co 2.04, Ni1 0.83, Ni2 0.85, Ni3 0.82, Rh 0.89 μB. The magnetic atoms are taken to be those of Co, Ni1, Ni2 and Ni3.", "The easiest direction is [1 0 −0.69]. Spins along [0.76 0 1] cost 0.083 meV per magnetic atom more, and along b, the hardest, 0.106. The barrier between the first two is K = 1.07 MJ/m³, to within about 0.05 from the k-points and how they are summed.", "In meV per magnetic atom, the energy along [0.76 0 1] less that along [1 0 −0.69] is made of +0.083 from spin–orbit coupling in second variation with smearing, +0.000 from removing the smearing and +0.000 from the dipolar fields between the atoms (without a sample's shape). Half the change in each element's spin–orbit energy is Co +0.075, Ni −0.006, Rh +0.013. That splits what two elements cause together equally between them, and would add up to the first part if second order were exact.", "Orbital moments are means over a site's atoms, projected on orthogonalised (Löwdin) atomic orbitals, in second variation, and positive where parallel to the atom's spin.", "The dipolar part is summed over the spin density of the run without spin–orbit coupling. It leaves out each atom's field on itself, taking an atom to be all the points that lie nearest to it.", "In its projected form, r²SCAN sees the spin density only along the direction that is being tested, so a tilt of the spins away from that direction has no exchange field. Symmetry lets the spins cant when they lie along some of these directions. The projected form leaves out the energy of that canting, which can exceed the whole anisotropy, and reverse its sign.", "The finest k-mesh has 4,320 points. The directions' energies are summed on it by tetrahedra, which have no smearing but converge more slowly with the k-mesh. The density, the spin and orbital moments and the elements' shares have a Gaussian smearing of 0.1 eV. The PAW data and the cutoff, of 561 eV, are the defaults of the DFT code.", "The remaining notes are on the crystal's structure and ground state.", "The ground state leaves out spin–orbit coupling, which is strong on Rh, and can change or remove the moments, and with them the order and any gap."]}, "run_times": {"this_property": ["r²SCAN single point (9 atoms, 540 k-points, spin-polarised): 36 s on 8 vCPUs (Intel Xeon).", "NumPy and SciPy, dipolar sum over the spin density: 4 s on 8 vCPUs (Intel Xeon).", "r²SCAN single point with force-theorem magnetic anisotropy, continued from the converged state (9 atoms, 540 k-points, 4,320-point k-mesh for the non-self-consistent bands, spin-polarised): 5.5 min on 8 vCPUs (Intel Xeon).", "Together these used 49 vCPU-minutes."]}}